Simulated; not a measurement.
{"film": "organosilicate glass (SiCOH) with one methyl group to three Si", "guest": "V", "method": "Plane-wave PAW DFT in our DFT code, at Γ, in fixed periodic cells with one added atom of the guest. Many starts were proposed by a learned potential, and r²SCAN found every structure here, with a cutoff of 330 eV, coarse grids and a held total spin. Energies are single points at those structures, with a free spin and the program's search for lower electronic states, in r²SCAN, r²SCAN+rVV10 and PBEsol at 570 eV, and in HSE06 and DD-PBE0 at 510 eV. (The cutoffs are smooth, and the program's warnings quote their upper ends, 10% higher.) Another method may prefer another site, spin or path than r²SCAN's. DD-PBE0 is PBE0 with 1/ε∞ of exact exchange, here 0.48. A full shell with a wide gap was tested for a magnetic state only in r²SCAN. There is no spin–orbit coupling, and no thermal or zero-point term. A cell's highest filled and lowest empty Kohn–Sham levels are given where they lie at the guest, shifted for its images, which can put them outside the gap.", "cells": "The film is modelled by 5 periodic cells, with no surface, which were chosen from 12 for a low energy and a wide gap. Each was built from chosen groups, with no dangling bond, by Wooten, Winer and Weaire's bond switching on our own rough springs, at a chosen 1.72 g/cm³, so its chemistry is assumed, and a deposited film has more defects. The learned potential PET-MAD-S 1.6 then relaxed each, with or without a brief anneal, and kept whichever of 60 or more local disturbances lowered it, and r²SCAN+rVV10 relaxed it to zero stress. This record uses 3 of them.", "check_against_measurements": "We found no measured energy of solution or charge level to check these against. Ten ions' bonds in silica, two silicate glasses and As₂Se₃ were a mean of 3.7% from those in X-ray absorption, and mostly too long, which missed our mark of 3%. The measured ions have compensating charges nearby, which these lack, and six are in a glass of another composition.", "known_errors": "Cells scatter by a median 0.14 eV, and in 10 trials another seed's first search moved the stablest energy by a mean of 0.15 eV (each about 6% of a typical one), and at worst by 0.65 eV. In cells four times as large, 9 energies at charge +1 moved by a mean of 0.02 eV (about 1%), 16 at +2 by 0.10 eV (2%), and 10 at higher charges by 0.25 eV (5%), and at worst by 0.53 eV. About a tenth of charged sites have a potential that is centred away from the guest, and can be further off. VASP's r²SCAN, at the same structures, differed from 21 energies of solution by a mean of 0.04 eV (1.5%). A search twice as hard found a site over 0.1 eV lower for 16 of 81 charges, and ended that much higher for 3. Real films have rarer and deeper sites, and other defects, than a few small cells do, and their density may differ.", "film_alone": {"atoms_in_a_cell": {"Si": 30, "C": 10, "O": 55, "H": 30}, "density_g_per_cm3": 1.79, "r²SCAN_permittivity_at_Γ_as_a_median_of_three_cells": {"static": 3.27, "optical": 2.07}, "gap_at_Γ_eV": {"r²SCAN": 6.36, "r²SCAN+rVV10": 6.22, "PBEsol": 5.68, "HSE06": 7.25, "DD-PBE0": 10.12}}, "definitions": "An energy of solution is that of moving one atom from its own crystal (bcc V, relaxed in each semilocal method on a dense mesh), or from the vacuum, to the lowest site found in a cell. Any electrons go to or from the middle of that method's gap. A real contact sets another Fermi level, and each eV higher adds the charge × 1 eV, so a negative energy needn't mean that the metal dissolves. A charge is the whole cell's, and needn't be the guest's oxidation state. Its images are corrected by Kumagai and Oba's scheme. Charges from 0 to +2 were tried. A learned potential relaxed over 100 starts in a cell, in its voids and its bonds, and at each charge r²SCAN relaxed the lowest few and some others. The guest replaces no atom, so a slow reaction with the film could end lower. A charge has values only if r²SCAN leaves no loose electron, hole or spin in the film in at least half of the cells, though the film's own bonds may take up or give a pair of electrons. A level under 0 or over the gap lies in a band. Two of the film's atoms count as bonded up to 0.33 Å over their covalent radii's sum, unless both are Si, Ge, B or P and they share two or more N, O or C neighbours. A bond is listed as broken or made only if their distance also changes by over 0.5 Å, and a metal's contacts with metals, Si or Ge aren't listed.", "stablest_charge_at_mid-gap": {"r²SCAN": "+1", "r²SCAN+rVV10": "+1", "PBEsol": "+1", "HSE06": "+2", "DD-PBE0": "+2"}, "its_mean_energy_of_solution_eV": {"from_its_crystal": {"r²SCAN": 2.17, "r²SCAN+rVV10": 2.08, "PBEsol": 3.24}, "from_the_free_atom": {"r²SCAN": -2.48, "r²SCAN+rVV10": -2.83, "PBEsol": -2.73, "HSE06": -2.49, "DD-PBE0": -3.36}}, "references'_moments_μB": {"the_free_atom": 5.0}, "mean_charge_levels_over_the_valence_edge_eV": {"r²SCAN": {"+2/+1": 2.94, "+1/0": 3.89}, "r²SCAN+rVV10": {"+2/+1": 2.97, "+1/0": 3.89}, "PBEsol": {"+2/+1": 2.55, "+1/0": 3.47}, "HSE06": {"+2/+1": 3.65, "+1/0": 4.64}, "DD-PBE0": {"+2/+1": 5.61, "+1/0": 6.53}}, "methods_agree_on": {"the_stablest_charge": false, "the_sign_from_its_crystal": true, "the_sign_from_the_free_atom": true}, "by_charge": {"0": {"mean_from_its_crystal_eV": {"r²SCAN": 2.88, "r²SCAN+rVV10": 2.87, "PBEsol": 3.87}, "mean_from_the_free_atom_eV": {"r²SCAN": -1.77, "r²SCAN+rVV10": -2.05, "PBEsol": -2.1, "HSE06": -1.45, "DD-PBE0": -1.35}, "r²SCAN_lowest_sites": {"cell 1": {"from_its_crystal_eV": 2.79, "film's_bonds_changed": {"broken": {"Si–O": 1}}, "neighbours_Å": "O 1.93, O 2.27, O 2.32, Si 2.54, O 2.75", "guest's_Bader_charge_e": 1.3, "cell's_moment_μB": 3.0, "guest's_Hirshfeld_moment_μB": 2.71, "highest_filled_level": {"over_the_film's_valence_edge_eV": 3.86, "share_on_the_guest": 0.81}, "lowest_empty_level": {"over_the_film's_valence_edge_eV": 5.73, "share_on_the_guest": 0.81}, "atoms_within_3.6_Å_of_the_guest_xyz": "O 1.04 1.49 0.66; O -0.03 -0.11 -2.27; O -1.39 1.52 -1.06; Si 1.39 -1.83 1.07; O -1.78 1.49 1.48; Si -0.72 1.38 -2.54; O -2.45 -1.64 -0.53; Si -2.07 2.36 0.14; Si 1.42 2.50 1.83; Si 0.07 -1.58 -3.05; O -2.24 -1.68 2.04; O 2.36 -1.23 2.29; O 2.57 -2.43 0.00; O 1.15 -2.49 -2.28"}, "cell 2": {"from_its_crystal_eV": 2.83, "film's_bonds_changed": {"broken": {"Si–O": 1}}, "neighbours_Å": "O 1.95, O 2.09, O 2.12, O 2.36, O 2.37", "guest's_Bader_charge_e": 1.53, "cell's_moment_μB": 3.0, "guest's_Hirshfeld_moment_μB": 2.7, "highest_filled_level": {"over_the_film's_valence_edge_eV": 3.93, "share_on_the_guest": 0.81}, "lowest_empty_level": {"over_the_film's_valence_edge_eV": 5.9, "share_on_the_guest": 0.72}, "atoms_within_3.6_Å_of_the_guest_xyz": "O 0.15 -1.41 -1.34; O -1.27 1.46 -0.78; O 1.21 1.55 -0.79; O 0.83 -0.72 2.09; O -1.43 -1.39 1.29; Si -0.24 -1.97 2.28; Si -0.11 2.67 -1.43; O -3.23 0.33 0.45; Si 0.85 -1.60 -2.75; Si -2.91 1.49 -0.66; Si -2.83 -0.62 1.67; Si 2.77 1.65 -1.27"}, "cell 3": {"from_its_crystal_eV": 3.01, "film's_bonds_changed": {"broken": {"Si–O": 1}}, "neighbours_Å": "O 1.88, O 2.15, O 2.37, Si 2.49", "guest's_Bader_charge_e": 1.25, "cell's_moment_μB": 3.0, "guest's_Hirshfeld_moment_μB": 2.67, "highest_filled_level": {"over_the_film's_valence_edge_eV": 3.74, "share_on_the_guest": 0.8}, "lowest_empty_level": {"over_the_film's_valence_edge_eV": 5.74, "share_on_the_guest": 0.78}, "atoms_within_3.6_Å_of_the_guest_xyz": "O 0.16 -0.79 -1.69; O -0.31 -0.94 1.91; O -0.88 1.48 1.64; Si 2.36 0.73 -0.30; O -2.01 1.70 -1.12; Si -1.24 0.22 2.64; O 0.27 3.20 0.09; Si 0.84 -2.08 2.32; Si 0.12 -0.48 -3.24; Si 0.00 2.87 1.62; O 2.29 -1.47 2.03; H 0.51 -3.37 0.27; O 2.42 2.25 -1.02; O 3.23 -0.09 -1.43; Si -1.36 1.99 -2.63"}}}, "+1": {"mean_from_its_crystal_eV": {"r²SCAN": 2.17, "r²SCAN+rVV10": 2.08, "PBEsol": 3.24}, "mean_from_the_free_atom_eV": {"r²SCAN": -2.48, "r²SCAN+rVV10": -2.83, "PBEsol": -2.73, "HSE06": -2.46, "DD-PBE0": -2.81}, "r²SCAN_lowest_sites": {"cell 1": {"from_its_crystal_eV": 2.29, "charge_correction_in_that_eV": 0.48, "film's_bonds_changed": "none", "neighbours_Å": "O 2.15, O 2.16, O 2.23, O 2.31", "guest's_Bader_charge_e": 0.93, "cell's_moment_μB": 4.0, "guest's_Hirshfeld_moment_μB": 3.47, "highest_filled_level": {"over_the_film's_valence_edge_eV": 3.14, "share_on_the_guest": 0.87}, "atoms_within_3.6_Å_of_the_guest_xyz": "O 0.66 0.05 2.05; O -0.69 -0.18 -2.04; O -1.62 1.46 -0.45; O 1.47 -1.71 0.46; Si 0.97 -1.59 2.04; Si -1.44 1.30 -2.09; H 0.39 2.87 0.60; O 0.33 -2.61 -1.70; Si -0.82 -1.78 -2.49; Si 1.74 -2.55 -0.92; Si 0.93 1.58 2.69; O -2.25 1.22 2.02; H -1.29 -2.52 1.72; C 1.19 2.79 1.33; Si -2.52 2.14 0.73; H 2.13 2.56 0.82; H 0.63 2.59 -2.39"}, "cell 2": {"from_its_crystal_eV": 2.14, "charge_correction_in_that_eV": 0.47, "film's_bonds_changed": "none", "neighbours_Å": "O 2.21, O 2.23, O 2.27, O 2.37, O 2.65", "guest's_Bader_charge_e": 0.96, "cell's_moment_μB": 4.0, "guest's_Hirshfeld_moment_μB": 3.46, "highest_filled_level": {"over_the_film's_valence_edge_eV": 3.52, "share_on_the_guest": 0.84}, "atoms_within_3.6_Å_of_the_guest_xyz": "O -1.69 -1.23 0.74; O 1.65 0.31 -1.46; O 0.19 0.98 2.03; O -1.30 -0.94 -1.75; O 1.27 -2.12 -0.96; Si -2.53 -1.25 -0.69; Si 2.51 -1.12 -1.28; Si -1.06 -2.29 1.88; Si -0.10 2.62 1.96; Si 1.26 1.27 -2.75; O -1.33 2.90 0.99; O 0.16 -3.12 1.21; O -0.47 -1.35 3.07; Si 0.28 0.03 3.40; O -0.07 0.65 -3.42; Si -0.91 -0.73 -3.34; H 3.38 -0.68 0.99"}, "cell 3": {"from_its_crystal_eV": 2.08, "charge_correction_in_that_eV": 0.49, "film's_bonds_changed": "none", "neighbours_Å": "O 2.23, O 2.28, O 2.30, O 2.38", "guest's_Bader_charge_e": 0.94, "cell's_moment_μB": 4.0, "guest's_Hirshfeld_moment_μB": 3.59, "highest_filled_level": {"over_the_film's_valence_edge_eV": 3.05, "share_on_the_guest": 0.81}, "lowest_empty_level": {"over_the_film's_valence_edge_eV": 5.16, "share_on_the_guest": 0.49}, "atoms_within_3.6_Å_of_the_guest_xyz": "O -1.32 -1.60 0.81; O 1.29 1.44 -1.22; O -1.23 1.45 -1.29; O 1.03 -1.28 1.72; H 0.10 0.97 2.72; Si 0.05 2.47 -1.58; Si -0.22 -2.35 1.79; H -1.93 -1.38 -2.50; Si -2.97 -1.55 1.19; Si 2.77 1.22 -1.89; Si -2.35 1.02 -2.49; O -3.55 -0.31 0.35"}}}, "+2": {"mean_from_its_crystal_eV": {"r²SCAN": 2.41, "r²SCAN+rVV10": 2.23, "PBEsol": 3.53}, "mean_from_the_free_atom_eV": {"r²SCAN": -2.24, "r²SCAN+rVV10": -2.68, "PBEsol": -2.44, "HSE06": -2.49, "DD-PBE0": -3.36}, "r²SCAN_lowest_sites": {"cell 1": {"from_its_crystal_eV": 2.59, "charge_correction_in_that_eV": 1.87, "film's_bonds_changed": "none", "neighbours_Å": "O 2.14, O 2.15, H 2.20, O 2.22, O 2.29, O 2.31", "guest's_Bader_charge_e": 1.56, "cell's_moment_μB": 3.0, "guest's_Hirshfeld_moment_μB": 2.7, "highest_filled_level": {"over_the_film's_valence_edge_eV": -0.13, "share_on_the_guest": 0.85}, "lowest_empty_level": {"over_the_film's_valence_edge_eV": 2.49, "share_on_the_guest": 0.81}, "atoms_within_3.6_Å_of_the_guest_xyz": "O -0.78 1.81 0.82; O -1.73 -0.97 -0.81; H 0.52 -2.14 -0.02; O 1.96 0.68 0.79; O -1.39 -0.89 1.59; O 0.50 0.52 -2.20; C 1.22 -2.13 0.83; Si 2.59 -0.88 0.93; Si -2.65 -1.17 0.56; H 0.66 -2.28 1.75; O -0.02 0.65 3.08; Si -0.26 2.11 2.41; O -0.42 2.82 -1.58; Si -1.26 3.01 -0.24; Si 0.82 -0.85 -3.12; Si -2.02 -1.25 -2.43; Si -1.07 -0.57 3.19; O 1.91 -1.70 -2.30; Si 0.15 2.04 -2.87; O -0.59 -1.67 -3.06; Si 2.43 2.26 1.29; H 1.77 -3.05 0.64"}, "cell 2": {"from_its_crystal_eV": 1.98, "charge_correction_in_that_eV": 1.85, "film's_bonds_changed": "none", "neighbours_Å": "O 2.14, O 2.17, O 2.18, O 2.21, O 2.23, O 2.44", "guest's_Bader_charge_e": 1.56, "cell's_moment_μB": 3.0, "guest's_Hirshfeld_moment_μB": 2.71, "highest_filled_level": {"over_the_film's_valence_edge_eV": 0.11, "share_on_the_guest": 0.85}, "lowest_empty_level": {"over_the_film's_valence_edge_eV": 2.99, "share_on_the_guest": 0.82}, "atoms_within_3.6_Å_of_the_guest_xyz": "O -1.61 -1.17 0.80; O 1.19 -1.77 -0.43; O -1.25 -0.74 -1.64; O 1.67 0.44 -1.37; O 0.69 0.71 2.00; O -1.00 2.08 0.80; Si -2.51 -1.18 -0.63; Si 2.51 -0.99 -1.13; Si 0.22 2.30 1.87; Si -1.09 -2.33 1.93; Si 1.33 1.38 -2.73; O -0.16 -1.53 2.99; Si -0.86 -0.63 -3.27; O -0.01 0.74 -3.37; Si 0.59 -0.19 3.42; Si 0.87 -3.39 -0.14; O -0.12 -3.37 1.14"}, "cell 3": {"from_its_crystal_eV": 2.65, "charge_correction_in_that_eV": 1.9, "film's_bonds_changed": "none", "neighbours_Å": "O 2.09, O 2.15, O 2.16, O 2.19, O 2.19", "guest's_Bader_charge_e": 1.55, "cell's_moment_μB": 3.0, "guest's_Hirshfeld_moment_μB": 2.71, "highest_filled_level": {"over_the_film's_valence_edge_eV": -0.12, "share_on_the_guest": 0.85}, "lowest_empty_level": {"over_the_film's_valence_edge_eV": 2.23, "share_on_the_guest": 0.83}, "atoms_within_3.6_Å_of_the_guest_xyz": "O 0.92 1.87 0.06; O -0.64 1.04 1.77; O -1.49 1.12 -1.09; O 0.20 -1.32 1.74; O 1.41 -0.69 -1.53; Si -0.91 -0.40 2.61; Si 0.48 2.26 1.61; Si -0.91 1.42 -2.64; Si 2.92 0.01 -1.18; O 3.13 -0.17 0.41; Si 1.55 2.54 -1.34; O -0.40 0.00 -3.25; O -2.35 -0.91 2.13; Si 0.89 -0.97 -3.12; Si -2.81 1.93 -0.33; O 0.38 2.38 -2.45; O 2.80 1.56 -1.63; Si 1.15 -2.67 2.12"}}}}, "doubts": ["The cells are too small for a higher charge, which may be stabler."], "run_times": ["the guest's starting places, by geometry alone, 3 runs: 12 s each on 4 vCPUs (AMD EPYC 9755).", "relaxations with a learned potential, and not DFT, 18 runs (126 atoms): 4 to 28 s each on one shared H100.", "relaxations at each charge, in r²SCAN at the searches' cutoff, in our DFT code, 3 runs (126 atoms): 184 to 199 s each on one H100.", "single points in r²SCAN, then r²SCAN+rVV10, then PBEsol, with the search for lower states, in our DFT code, 12 runs (125 to 126 atoms): 50 to 349 s each on 8 vCPUs (AMD EPYC, AMD EPYC 9755, Intel Xeon).", "single points in HSE06, then DD-PBE0, with the search for lower states, in our DFT code, 3 runs (125 atoms): 14 to 23 s each on one H200.", "single points in HSE06, then DD-PBE0, with the search for lower states, in our DFT code, 9 runs (126 atoms): 33 to 59 s each on one H100.", "relaxations of the film with the guest taken out, in r²SCAN at the searches' cutoff, in our DFT code, 3 runs (125 atoms): 353 to 418 s each on 4 vCPUs (AMD EPYC 9755).", "the free atom in r²SCAN, in our DFT code (1 atoms): 92 s on 8 vCPUs (AMD EPYC).", "the free atom in r²SCAN+rVV10, in our DFT code (1 atoms): 97 s on 8 vCPUs (AMD EPYC).", "the free atom in PBEsol, in our DFT code (1 atoms): 85 s on 8 vCPUs (AMD EPYC).", "the free atom in HSE06, in our DFT code (1 atoms): 114 s on 8 vCPUs (AMD EPYC).", "the free atom in DD-PBE0, in our DFT code (1 atoms): 531 s on 8 vCPUs (AMD EPYC 9755).", "the guest's own crystal, relaxed in r²SCAN, in our DFT code (1 atoms): 15 s on 8 vCPUs (AMD EPYC).", "the guest's own crystal, relaxed in r²SCAN+rVV10, in our DFT code (1 atoms): 14 s on 8 vCPUs (AMD EPYC).", "the guest's own crystal, relaxed in PBEsol, in our DFT code (1 atoms): 9 s on 8 vCPUs (AMD EPYC)."]}